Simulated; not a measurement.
{"formula": "Sc2O3", "space_group": "C2/m", "property": "point defect", "of": {"defect": "Mg on Sc's site", "site": ["Sc", "4i", 0.4689, 0, 0.184]}, "method": {"name": "HSE06 supercell at one k-point, with the atoms held where r²SCAN left them after a search in PBEsol, and corrected for its size", "program": "VASP 6.6.1, with our DFT code for the band gap and the permittivities, and pydefect 0.10.1 for the correction", "known_error": "Only two deep acceptors' levels were checked, which were 0.06 and 0.13 eV deeper than measured; it binds localised holes less deeply than our study in r²SCAN, by up to 2 eV in the widest gaps."}, "notes": ["This Mg has no valence electron left to give once the defect's charge is −1, so at +1 the further holes are on the host's atoms. Only the nearest neighbours are listed, so longer bonds may be left out.", "The remaining notes are on the crystal's structure and ground state.", "The gap in r²SCAN is typically 20 to 30% too narrow, by our tests."], "caution": "Some of these results are doubtful; see the notes after them.", "values": {"host_band_gap_eV": 5.23, "stable_charges": [1, -1], "transition_levels": [{"charges": "+1/-1", "above_valence_band_eV": 0.75, "below_conduction_band_eV": 4.48}]}, "structure": {"cell": {"a": 13.244, "b": 3.192, "c": 7.995, "beta": 100.61}, "sites": [["Sc", "4i", 0.1358, 0, 0.4867], ["Sc", "4i", 0.1917, 0, 0.1365], ["Sc", "4i", 0.4689, 0, 0.184], ["O", "2a", 0, 0, 0], ["O", "4i", 0.033, 0, 0.6586], ["O", "4i", 0.2907, 0, 0.3785], ["O", "4i", 0.3263, 0, 0.0349], ["O", "4i", 0.3741, 0, 0.7206]], "relaxed_in": "r²SCAN", "starting_structure": "a calculated one from the Open Quantum Materials Database"}, "ground_state": {"method": "r²SCAN", "program": "our DFT code", "energy_above_hull_meV_per_atom": 66, "magnetic_order": "none"}, "notes_on_the_results": {"notes": ["Charges from +1 to −1 were calculated, in a supercell of 75 atoms whose images lie 9.5 Å apart. There, at one mean-value k-point, away from Γ, VASP relaxed eleven defect structures with PBEsol, and then, with r²SCAN, the best at each charge that the defect held. A relaxation stops, often at its first step in the second functional, once it is predicted to gain under 4 meV more in the first or 8 meV in the second, and that gain is counted. One that runs out of steps may have up to 50 meV left. The size correction (after Kumagai and Oba) uses a static permittivity of 22 to 26 by axis. Of three sites it is on the one that is lowest at a charge of −1, by 0.12 and 0.24 eV in PBEsol. Its other charges were started only there, and on another site its levels may differ.", "VASP then ran HSE06 on three of the defect's structures and on the perfect cell, with the atoms held. Those are the states that were stable in r²SCAN or might become so, and the hybrid hasn't tested any other charge. The valence-band top is the perfect cell's highest level, moved by r²SCAN's step from its k-point to the true top, and the gap of 5.2 eV is HSE06's by our DFT code.", "As the Fermi level rises through the gap, the defect's charge goes from +1 to −1. (+1/−1) lies 0.75 eV above the valence-band top and 4.48 eV below the conduction-band bottom. It takes more than one electron at once (negative U), and there the charge 0 lies 0.13 eV higher.", "Counting from the valence-band top, the study from r²SCAN's energies, in the same gap, has (+1/0) unsettled at 0.31 eV; (0/−1) at 0.81 eV. That study's energy at a charge of 0 isn't plain r²SCAN's, whose self-interaction tends to spread a carrier. The trapped hole's energy is taken from its orbital, as calculated in the same structure without that carrier.", "At a charge of −1, it has 6 O at 2.01 to 2.31 Å, where Sc had 6 O at 2.04 to 2.26 Å. At a charge of +1, it has 5 O at 1.90 to 2.06 Å, where Sc had 6 O at 2.04 to 2.26 Å (of which 1 O is now 2.50 Å away), and lies 0.3 Å off the site, and two O have formed a bond of 1.54 Å.", "At a charge of +1, HSE06 leaves a force of 0.9 eV/Å, net of any in the perfect cell, on an atom, so that state might gain up to some tenths of an eV by relaxing. With self-interaction taken out, the study in r²SCAN traps a hole 0.81 eV from the valence-band top, at a charge of 0. Methods can differ by half an eV or more on such a carrier, even on one structure.", "HSE06 often makes so wide a gap too narrow, by a few tenths of an eV or, in the widest, by over 2 eV, so levels may lie further from one edge or both than is given, and one just inside the true gap may be missed.", "The remaining notes are on the crystal's structure and ground state.", "The crystal lies 66 meV per atom above another structure of this formula, a measured one (COD 4501808) in space group Ia-3."]}, "run_times": {"this_property": ["Our DFT code, r²SCAN single point (15 atoms, 60 k-points): 5 s on 4 vCPUs (Intel Xeon 6975P-C).", "Our DFT code, HSE06 single point with band energies (15 atoms, 36 k-points, bands at 4 k-points): 59 s on 16 vCPUs (AMD EPYC).", "Our DFT code, r²SCAN single point with band energies (15 atoms, 144 k-points, bands at 4 k-points): 13 s on 4 vCPUs (Intel Xeon 6975P-C).", "Our DFT code, r²SCAN DFPT Γ-point phonons, permittivity and Born charges with their ground state (15 atoms, 60 k-points, further k-points of its own for the field's response): 23 s on 16 vCPUs (AMD EPYC).", "pydefect, finite-size charge corrections, 21 runs: 2 to 3 s each on 4 vCPUs, summing to 46 s.", "Its runs, timed or not, include those on the perfect crystal, and the semilocal search for the defect's structures."]}}